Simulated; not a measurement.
{"formula": "GeSe", "space_group": "P6_3mc", "property": "lattice thermal conductivity", "of": {"temperature_K": 600}, "method": {"name": "the phonons' Boltzmann equation with three-phonon, four-phonon and isotope scattering but none by electrons, and wave-like tunnelling between branches, on forces from r²SCAN+rVV10", "program": "The DFT code, phono3py 4.13 and FourPhonon 1.3, with our own scripts for the force constants", "known_error": "In our test of r²SCAN+rVV10 near 300 K on 14 crystals of layers or chains, and none of molecules, it was typically a factor of 1.4 from the measured value, and mostly too high. None of those was a metal or a magnet, or held hydrogen."}, "notes": ["The conductivity is a mean over directions, for the perfect lattice as it is at 0 K, whether or not that survives to this temperature.", "The force constants were fitted to the forces in 108 randomly displaced supercells, without the long-range forces of Born charges, for which the crystal's gap in r²SCAN+rVV10 is too narrow.", "Across weak bonds the value is the least sure: in three layered crystals, other random supercells moved it by 11 to 24%, and the ratio of the best direction to the worst by up to 37%.", "The strongest bonds set the cubic forces' share, which says little of a loosely held atom.", "The carriers' medians are weighted by the heat that each mode carries, and that of the free path needn't be the product of the other two. These medians follow whichever modes still carry the heat, so more scattering can raise them.", "The carriers' speed along a direction is only its part that way, and the figures that name no direction are of the mean.", "Branches are counted from the lowest at each wavevector.", "The phonons' mesh has 1,445 wavevectors, and a listed mode's share of the heat is that of all its equivalent wavevectors together. The modes nearest Γ also stand for the longer waves that the mesh misses, so their shares, and those of the lowest frequencies, depend on the mesh.", "Tunnelling between branches is in the conductivity, and is left out of the shares of the heat and of the medians.", "As calculated, the crystal has no gap, or one of under 0.1 eV. Heat that electrons carry, which is most of a good metal's, is left out, and so is their scattering of phonons.", "An element's sites are numbered in the order in which the structure lists them.", "The heat capacity and the diffusivity too are the vibrations' alone.", "Wavevectors q are in the reciprocal axes of the conventional cell."], "caution": "The crystal's structure or ground state is in some doubt; see the notes after the results.", "values": {"conductivity_W_per_m_K": 2.6, "conductivity_by_axis_W_per_m_K": {"a": 3.6, "b": 3.6, "c": 0.42}, "isotopically_pure_conductivity_W_per_m_K": 2.6, "conductivity_in_100_nm_grains_W_per_m_K": 2.1, "conductivity_by_axis_within_one_100_nm_grain_W_per_m_K": {"a": 3.0, "b": 3.0, "c": 0.27}, "frequency_below_which_heat_is_carried_in_100_nm_grains_cm-1": {"50%": 57, "90%": 107}, "percent_of_heat_by_the_lowest_three_branches_in_100_nm_grains": 46, "lattice_thermal_diffusivity_mm2_per_s": 1.5, "isochoric_heat_capacity_MJ_per_m3_K": 1.73, "heat_carriers": {"median_free_path_nm": 15, "median_speed_km_per_s": 1.9, "median_lifetime_ps": 6.1, "percent_of_heat_capacity_that_carries_half_the_heat": 2.7}, "heat_carriers_along_the_best_direction": {"median_speed_km_per_s": 1.7, "median_lifetime_ps": 5.8, "percent_of_heat_capacity_that_carries_half_the_heat": 2.0}, "heat_carriers_along_the_worst_direction": {"median_speed_km_per_s": 1.3, "median_lifetime_ps": 29, "percent_of_heat_capacity_that_carries_half_the_heat": 0.08}, "frequency_below_which_heat_is_carried_cm-1": {"50%": 51, "90%": 102}, "percent_of_heat_by_frequency_cm-1": {"0 to 20": 10, "20 to 40": 27, "40 to 60": 23, "60 to 80": 14, "80 to 100": 15, "100 to 120": 6, "120 to 140": 1, "over 140": 5}, "percent_of_heat_by_branch": {"1": 19, "2": 17, "3": 11, "4": 16, "5": 11, "6": 8, "7 to 24": 17}, "modes_that_carry_the_most_heat": [{"branch": 4, "at": "q = (1/17, 0, 1/5)", "equivalent_wavevectors": 12, "frequency_cm-1": 28, "speed_km_per_s": 4.1, "lifetime_ps": 21, "percent_of_heat": 4.1}, {"branch": 4, "at": "q = (1/17, 0, 0)", "equivalent_wavevectors": 6, "frequency_cm-1": 27, "speed_km_per_s": 4.3, "lifetime_ps": 23, "percent_of_heat": 3.2}, {"branch": 5, "at": "q = (1/17, 0, 2/5)", "equivalent_wavevectors": 12, "frequency_cm-1": 30, "speed_km_per_s": 3.7, "lifetime_ps": 18, "percent_of_heat": 2.3}, {"branch": 2, "at": "q = (1/17, 0, 1/5)", "equivalent_wavevectors": 12, "frequency_cm-1": 18, "speed_km_per_s": 2.5, "lifetime_ps": 25, "percent_of_heat": 2.0}, {"branch": 2, "at": "q = (1/17, 0, 0)", "equivalent_wavevectors": 6, "frequency_cm-1": 16, "speed_km_per_s": 2.7, "lifetime_ps": 32, "percent_of_heat": 1.7}, {"branch": 1, "at": "q = (1/17, 0, 0)", "equivalent_wavevectors": 6, "frequency_cm-1": 10, "speed_km_per_s": 1.9, "lifetime_ps": 47, "percent_of_heat": 1.5}, {"branch": 1, "at": "q = (1/17, 0, 1/5)", "equivalent_wavevectors": 12, "frequency_cm-1": 13, "speed_km_per_s": 1.8, "lifetime_ps": 32, "percent_of_heat": 1.3}, {"branch": 5, "at": "q = (1/17, 1/17, 1/5)", "equivalent_wavevectors": 12, "frequency_cm-1": 45, "speed_km_per_s": 3.7, "lifetime_ps": 8.0, "percent_of_heat": 1.0}], "heat_capacity_weighted_anharmonic_linewidth_percent_of_frequency": 3.4, "cubic_forces_at_classical_thermal_displacements_percent_of_harmonic": 27, "four_phonon_percent_of_heat_carrying_phonons_scattering": 12, "tunnelling_percent_of_conductivity": 5}, "structure": {"cell": {"a": 3.753, "c": 15.551}, "sites": [["Ge", "2a", 0, 0, 0], ["Ge", "2b", "1/3", "2/3", 0.1247], ["Se", "2b", "1/3", "2/3", 0.414], ["Se", "2b", "1/3", "2/3", 0.7108]], "relaxed_in": "r²SCAN+rVV10", "starting_structure": "a calculated one from the Open Quantum Materials Database"}, "ground_state": {"method": "r²SCAN+rVV10", "program": "dft", "energy_above_hull_meV_per_atom": 0, "magnetic_order": "none"}, "notes_on_the_results": {"notes": ["The conductivity would be 15% higher without four-phonon scattering, and 4% lower in the relaxation-time approximation.", "Our own correction for the longest sound waves, which phono3py's mesh samples poorly, gives 7% of the conductivity.", "The grains' walls are taken to scatter every phonon. The conductivity in grains includes 0.12 W/(m K) of tunnelling, which was calculated again with the walls' scattering added to the modes' widths. The values by axis within one grain include tunnelling.", "Tunnelling isn't calculated again for the mean values without four-phonon scattering and with one isotope of each element, but is held at 0.12 W/(m K).", "By the fitted force constants, the lowest optical mode at Γ is 20 cm⁻¹, moving the atoms mostly perpendicular to c, with 50% of its kinetic energy on Se (26% on Se1 and 25% on Se2) and 50% on Ge (26% on Ge1 and 24% on Ge2); and the lowest mode of the waves that double the cell, at A, is 14 cm⁻¹, moving the atoms mostly perpendicular to c, with 51% of its kinetic energy on Se (26% on Se1 and 25% on Se2) and 49% on Ge (25% on Ge1 and 24% on Ge2). Under 40 cm⁻¹ the fit can be off by tens of cm⁻¹, and can hide a weak instability. A mode can be low because its atoms are heavy, so these shares needn't show which atom is held most loosely.", "A separate calculation of its harmonic spectrum, by frozen waves, found no imaginary mode at its own wavevectors.", "The remaining notes are on the crystal's structure and ground state.", "In r²SCAN+rVV10, a gap as narrow as this crystal's is often half the real one, or less."]}, "run_times": {"this_property": ["Drawing of randomly displaced supercells: 1 s on 4 vCPUs (Intel Xeon).", "r²SCAN+rVV10 single point, 112 runs: from 17 s (24 atoms, 32 k-points) to 1.8 min (40 atoms, 28 k-points) on 16 vCPUs, summing to 62 min.", "phono3py and FourPhonon, phonon Boltzmann transport with three-phonon scattering and randomly sampled four-phonon processes, after a fit of force constants to given forces (8 atoms, 1,445 three-phonon q-points): 6.9 min on 16 vCPUs (AMD EPYC).", "Together these used 18 vCPU-hours."]}}